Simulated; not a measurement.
{"formula": "ThAgPO", "space_group": "P4/nmm", "property": "infrared spectrum", "method": {"name": "r²SCAN, from the harmonic vibrations at Γ and the Born charges", "program": "dft", "known_error": "In our tests of r²SCAN on 200 measured infrared and Raman lines of 41 crystals, half of the frequencies were within 1.6% and nine in ten within 7%, soft ones worst, but no intensity was compared with a measurement."}, "notes": ["By symmetry, the optical modes are 2A1g + 2B1g + 4Eg, seen in Raman spectra alone; and 3A2u + 3Eu, seen in infrared spectra alone.", "Only a few kinds of bond are examined in naming a mode's motion, so it may also stretch others.", "The lines are at their harmonic, transverse frequencies. Stability away from Γ wasn't calculated. Intensities are areas, averaged over directions and for a mole of the formula as it's written. A relative one has the largest as 100, and is null where symmetry forbids the line. Brackets give the direction of the field that is absorbed. Only the main shares of the kinetic energy are given.", "The values leave out spin–orbit coupling.", "The remaining notes are on the crystal's structure and ground state.", "r²SCAN puts Cu's and Ag's filled d levels too high, so such a compound's gap is typically 0.6 to 1.1 eV too narrow, and can close."], "caution": "Some of these results are doubtful; see the notes after them.", "structure": {"origin_choice": 2, "cell": {"a": 3.973, "c": 8.843}, "sites": [["Th", "2c", 0.25, 0.25, 0.3467], ["Ag", "2a", 0.75, 0.25, 0], ["P", "2c", 0.25, 0.25, 0.7989], ["O", "2b", 0.75, 0.25, 0.5]], "relaxed_in": "r²SCAN", "starting_structure": "a calculated one from the Materials Project"}, "values": {"infrared_active_lines": 6, "strongest_line_cm-1": null}, "ground_state": {"method": "r²SCAN", "program": "dft", "energy_above_hull_meV_per_atom": 0, "magnetic_order": "none"}, "notes_on_the_results": {"notes": ["In r²SCAN the gap is only 0.17 eV, under the 0.3 eV that we ask of an infrared spectrum. So the spectrum's numbers are only as calculated, and none but the number of lines counts as a value.", "The Born charges, as means over directions and each element's atoms, are 6.91 for Th, 0.66 for Ag, −3.50 for P and −4.07 for O. A line's dipole needn't follow from the mean Born charges, since their principal values run from −4.15 to −2.19 for P and from −5.38 to −3.41 for O."]}, "run_times": {"this_property": ["r²SCAN DFPT Γ-point phonons, permittivity and Born charges with their ground state (8 atoms, 294 k-points, further k-points of its own for the field's response): 76 s on 16 vCPUs (AMD EPYC)."]}}